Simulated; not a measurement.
{"formula": "GdY2Mg3HgAl2", "space_group": "Amm2", "property": "Bader charges", "method": {"name": "r²SCAN, with Bader's analysis of the density", "program": "our DFT code", "known_error": "In our tests on over 100 crystals, our DFT code's and VASP's mean charges of an element differed by 0.01 e in the median, and by about 0.3 e at most, in perchlorates, where our DFT code's match a calculation with all the electrons."}, "notes": ["A Bader charge is not an oxidation state: in a salt it's usually smaller, and in an alloy it also counts how the atoms share the space.", "Our own script averages the atoms' charges, and gives any maximum of the density on a bond between two like atoms of a non-metal or metalloid to those atoms.", "Electrons between the atoms, as in an electride, count as an atom's unless the density has a maximum there.", "The values leave out spin–orbit coupling.", "The remaining notes are on the crystal's structure and ground state.", "r²SCAN can choose the wrong magnetic order in a metal."], "values": {"mean_charges_e": {"Gd": 1.27, "Y": 1.48, "Mg": 1.34, "Hg": -3.12, "Al": -2.57}, "mean_basin_volumes_Å3": {"Gd": 21.6, "Y": 18.9, "Mg": 8.5, "Hg": 47.5, "Al": 41.6}}, "structure": {"cell": {"a": 4.542, "b": 12.851, "c": 7.388}, "sites": [["Gd", "2a", 0, 0, 0], ["Y", "4d", 0, 0.2117, 0.3648], ["Mg", "2b", 0.5, 0, 0.3331], ["Mg", "4e", 0.5, 0.1212, 0.6975], ["Hg", "2a", 0, 0, 0.5739], ["Al", "4e", 0.5, 0.1672, 0.0766]], "relaxed_in": "r²SCAN", "starting_structure": "a calculated one from the Open Quantum Materials Database"}, "ground_state": {"method": "r²SCAN", "program": "our DFT code", "energy_above_hull_meV_per_atom": 0, "magnetic_order": "antiferromagnetic"}, "run_times": {"this_property": ["Our DFT code, r²SCAN single point with Bader charges (18 atoms, 216 k-points, spin-polarised): 3.2 min on 16 vCPUs (Intel Xeon)."]}}